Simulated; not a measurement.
{"formula": "Ni3Cu3Zn", "space_group": "P6_3/m", "property": "magnetic ground state among collinear orders", "method": {"name": "r²SCAN", "program": "dft", "known_error": "On metals of V to Ni other than oxides and halides in our tests, it told rightly whether a magnet has a net moment or is an antiferromagnet in 82 of 96, made strong magnets' net moments 14% too large on average, and gave moments to 13 of 22 that have no magnetic order. Its competing phases and elements may have used any of our builds. Put on one zero, their energies agreed within 0.13 meV per atom in nine of ten, but about one magnetic run in fifty ended in another state."}, "notes": ["The moments are spins alone, and a site's is that within a sphere whose radius is about 0.4 of its atom's shortest bond.", "Plain r²SCAN's moments in the antiferromagnetic metals that we tested were about right where the measured ones are large, but 1 to 2 μB too high where those are about 2 μB or less. Plain r²SCAN also gives moments, small or large, to many metals that have no magnetic order."], "caution": "Some of these results are doubtful; see the notes after them.", "structure": {"cell": {"a": 6.633, "c": 4.111}, "sites": [["Ni", "6h", 0.0443, 0.2318, 0.25], ["Cu", "6h", 0.4699, 0.3771, 0.25], ["Zn", "2c", "1/3", "2/3", 0.25]], "relaxed_in": "r²SCAN", "starting_structure": "a calculated one from the Alexandria database"}, "values": {"magnetic_order": "antiferromagnetic", "kind_of_order_is_decided_in_this_method": false, "net_moment_μB_per_formula_unit": 0.0, "site_moments_μB": {"Ni": [0.38, -0.38]}, "list_of_orders": [{"order": "the ground state's order (spins opposed in 2/3 of the Ni–Ni pairs at 4.40 Å)", "energy_meV_per_magnetic_atom": -2.9}, {"order": "parallel spins", "energy_meV_per_magnetic_atom": 0}, {"order": "no moments", "energy_meV_per_magnetic_atom": 11.5}]}, "ground_state": {"method": "r²SCAN", "program": "dft", "energy_above_hull_meV_per_atom": 57}, "notes_on_the_results": {"notes": ["By their coarse meshes of k-points, the list's energies can be several meV off.", "The magnetic order is undecided, since the lowest states are too close to rank with confidence. One of them has a net moment of 0.9 μB per formula unit, and the values are for another. Spins are parallel out to 4.11 Å, and opposed in 2/3 of the Ni–Ni pairs at 4.40 Å and in none at 4.78 Å. DFT often gives a metal weak moments that the real one lacks, so this one's may not be real.", "This is the lowest state found from 12 collinear starts. The list's distances and energies, per Ni, are from rougher runs with fewer k-points, on the structure relaxed from parallel spins. With the full k-points, and relaxed only where that promised a gain, this state lies 2.1 meV per Ni below parallel spins. Relaxing this order promised next to no gain, so its structure is the one to which the parallel start relaxed."]}}